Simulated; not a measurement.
{"formula": "ScGa3", "space_group": "Pm-3m", "property": "orbital make-up of the electronic states", "method": {"name": "r²SCAN, with Löwdin's projections of the states", "program": "our DFT code", "known_error": "In our tests on 61 crystals, our DFT code and VASP agreed within 0.05 eV on a centre and 1 point on a share nine times in ten, but another choice of orbitals often changes a share by 10 to 60% of itself, and typically moves a centre by 0.1 eV, or by 0.3 for an early metal's d and 0.7 for a metal's p."}, "notes": ["Our DFT code projects the states on free atoms' orbitals, made orthogonal by Löwdin's method, and our own script averages over energy, so counts and shares are approximate.", "A shell's centre is the mean energy of the middle 80% of its filled states, over all its element's atoms, and its marks are the means around their 10% and 90% points. Its count includes its share of the bonds, so a formally empty shell has one too.", "Energies are from the Fermi level, and states are counted down to −17 eV. A shell may have gaps between its marks, so its centre is a mean and needn't be a level. Weight in a distant band can pull a mark far out, and the centre too.", "Densities of states are of both spins, and are converged to about 5%, except beside narrow peaks and in dips. Those at the Fermi level are averaged over about 0.1 eV, so beside a steep edge they take in its tail.", "The rest of the states lies in shells that aren't named, such as most elements' outer s, or in no orbital, as between the atoms. Most metals' empty p shells aren't projected on, so their neighbours' counts and shares take in part of that weight.", "The d shell of Sc is wide enough to take in part of the neighbours' states, so its weight in the filled states and at the Fermi level can be too high."], "structure": {"cell": {"a": 4.073}, "sites": [["Sc", "1a", 0, 0, 0], ["Ga", "3c", 0, 0.5, 0.5]], "relaxed_in": "r²SCAN", "starting_structure": "a measured one from the Crystallography Open Database"}, "values": {"filled_shells": {"Sc 3d": {"electrons_per_atom": 2.1, "centre_eV": -2.31, "lower_mark_eV": -6.3, "upper_mark_eV": -0.4}, "Ga 4s": {"electrons_per_atom": 1.1, "centre_eV": -6.48, "lower_mark_eV": -10.1, "upper_mark_eV": -2.2}, "Ga 4p": {"electrons_per_atom": 2.1, "centre_eV": -3.89, "lower_mark_eV": -8.8, "upper_mark_eV": -1.0}}, "states_at_the_fermi_level_per_eV_per_atom": 0.43, "mean_states_per_eV_per_atom_in_ranges_from_the_fermi_level": {"−1.5 to 0 eV": 0.35, "−0.3 to 0 eV": 0.39, "0 to 0.3 eV": 0.35, "0 to 1.5 eV": 0.41}, "shares_at_the_fermi_level_percent": {"Ga 4p": 42, "Sc 3d": 32, "Ga 4s": 22, "the rest": 4}, "states_at_the_fermi_level_per_eV_per_atom_of_its_element": {"Sc 3d": 0.55, "Ga 4s": 0.13, "Ga 4p": 0.24}}, "ground_state": {"method": "r²SCAN", "program": "our DFT code", "energy_above_hull_meV_per_atom": 0, "magnetic_order": "none"}, "notes_on_the_results": {"notes": ["Within 1.5 eV of the Fermi level the density of states, per eV and atom and averaged over about 0.1 eV, is highest (0.57) at +1.10 eV. Within 1.5 eV of the Fermi level it is lowest (0.27) at +0.35 eV."]}, "run_times": {"this_property": ["Our DFT code, r²SCAN single point with density of states (4 atoms, 9×9×9 k-mesh, 16×16×16 k-mesh for the density of states): 7 s on 4 vCPUs (AMD EPYC)."]}}